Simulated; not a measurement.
{"formula": "Th7Te12", "space_group": "P-6", "property": "relaxed structure and formation energy", "method": {"name": "r²SCAN+rVV10", "program": "our DFT code", "known_error": "On compounds with a large volume per atom in our tests, it missed measured formation enthalpies by 0.06 eV per atom and volumes by 1.7% on average. Its competing phases and elements may have used any of our builds. Put on one zero, their energies agreed within 0.13 meV per atom in nine of ten, but about one magnetic run in fifty ended in another state."}, "notes": ["A learned potential took the relaxation's first steps, and DFT finished it. No distortion of lower symmetry was looked for, except any that an order of spins or orbitals brings, so the crystal may be unstable against one.", "The values with spin–orbit coupling rest on a further run, with no atom moved and the spins started along c. All the others leave it out. In our tests on ThN and ThTe, the coupling raised the formation energy by 0.01 eV per atom in our DFT code, but by 0.06 and 0.03 in VASP.", "The hull is built from a list of measured and predicted phases of these elements, in the same method. Most of those were relaxed by a learned potential and then loosely by DFT, which in a few left the potential's cell as it was.", "In our tests the cohesive energies of Th to Cm missed by up to 1 eV per atom.", "The states at the Fermi level are averaged over about 0.1 eV.", "A label such as Th1 counts that element's sites, in the structure's order.", "The formation energy is relative to fcc Th and trigonal Te.", "Our list of phases has no other structure of this formula, so none was compared.", "Thorium has no stable isotope, so this crystal is radioactive."], "caution": "Some of these results are doubtful; see the notes after them.", "structure": {"cell": {"a": 12.517, "c": 4.359}, "sites": [["Th", "1a", 0, 0, 0], ["Th", "3j", 0.1617, 0.439, 0], ["Th", "3k", 0.4516, 0.2879, 0.5], ["Te", "3j", 0.2556, 0.2471, 0], ["Te", "3j", 0.5082, 0.1327, 0], ["Te", "3k", 0.0046, 0.2179, 0.5], ["Te", "3k", 0.1355, 0.6138, 0.5]], "relaxed_in": "r²SCAN+rVV10", "before_relaxation": {"source": "a calculated one from the Materials Project", "space_group": "P-6", "cell": {"a": 12.567, "c": 4.388}, "sites": [["Th", "1a", 0, 0, 0], ["Th", "3j", 0.162, 0.4389, 0], ["Th", "3k", 0.4513, 0.2879, 0.5], ["Te", "3j", 0.2559, 0.2471, 0], ["Te", "3j", 0.5081, 0.1329, 0], ["Te", "3k", 0.0045, 0.2181, 0.5], ["Te", "3k", 0.1355, 0.6134, 0.5]]}}, "values": {"formation_energy_eV_per_atom": -1.461, "energy_above_hull_meV_per_atom": 0, "cohesive_energy_eV_per_atom": 5.38, "band_gap_eV": 0.0, "states_at_fermi_level_per_eV_per_atom": 0.28, "unenhanced_sommerfeld_coefficient_mJ_per_K2_per_mol_of_atoms": 0.65, "density_g_per_cm3": 8.86, "volume_Å3_per_atom": 31.13, "magnetic_order": "ferrimagnetic", "kind_of_order_is_decided_in_this_method": true, "net_moment_μB_per_formula_unit": 0.15, "formation_energy_with_spin_orbit_eV_per_atom": -1.452, "band_gap_with_spin_orbit_eV": 0.0, "states_at_fermi_level_with_spin_orbit_per_eV_per_atom": 0.28, "dimensions_of_bonding": 3, "is_polar": false, "nearest_neighbours_Å": {"Th–Te": 3.13}, "neighbours": {"Th1": "9 Te (3 at 3.15 and 6 at 3.47 Å)", "Th2 and Th3": "8 Te at 3.13 to 3.41 Å", "Te1": "4 Th (2 at 3.13, 1 at 3.15 and 1 at 3.16 Å)", "Te2": "5 Th (2 at 3.22, 2 at 3.23 and 1 at 3.36 Å)", "Te3": "5 Th (2 at 3.29, 1 at 3.37 and 2 at 3.47 Å)", "Te4": "5 Th (2 at 3.22, 2 at 3.29 and 1 at 3.41 Å)"}, "lowest_mixture_of_other_formulas": [{"formula": "Th2Te3", "space_group": "Pnma", "share_of_atoms": 0.526, "formation_energy_eV_per_atom": -1.41, "structure_is_by_analogy": true}, {"formula": "ThTe2", "space_group": "Pnma", "share_of_atoms": 0.474, "formation_energy_eV_per_atom": -1.425, "structure_is_by_analogy": true}], "energy_above_that_mixture_meV_per_atom": -44}, "notes_on_the_results": {"notes": ["Through its 9 Te, Th1 shares faces with 5 Th, edges with 6 Th, and corners with 6 Th. Through its 8 Te, Th2 shares faces with 3 Th, edges with 8 Th, and corners with 6 Th. Through its 8 Te, Th3 shares faces with 2 Th, edges with 10 Th, and corners with 4 Th.", "The relaxed crystal is itself among the listed phases, one from the Materials Project, and the Materials Project or the COD lists a sample in its space group.", "DFT often gives a metal weak moments that the real one lacks, so this one's may not be real.", "Its electrons could fill whole bands, but these overlap the next by at least 0.81 eV."]}, "run_times": {"relaxation_and_ground_state": ["Our DFT code, r²SCAN+rVV10 single point (19 atoms, 24 k-points, spin-polarised): 1.7 min on 4 vCPUs (AMD EPYC).", "Our DFT code, r²SCAN+rVV10 single point, 13 runs: from 13 s (19 atoms, 144 k-points, light settings) to 5.8 min (38 atoms, 80 k-points, spin-polarised, light settings) on 16 vCPUs (AMD EPYC), summing to 16 min.", "Our DFT code, r²SCAN+rVV10 relaxation, 3 runs (19 atoms): from 39 s (81 k-points, 6 steps) to 2.3 min (81 k-points, spin-polarised, 5 steps) on 16 vCPUs (AMD EPYC), summing to 3.8 min.", "Our DFT code, r²SCAN+rVV10 single point with band energies (19 atoms, 192 k-points, bands at 74 k-points, spin-polarised): 2.1 min on 16 vCPUs (AMD EPYC).", "Our DFT code, r²SCAN+rVV10 single point with density of states (19 atoms, 63 k-points, 504-point k-mesh for the density of states, spin-polarised): 84 s on 16 vCPUs (AMD EPYC).", "Our DFT code, r²SCAN+rVV10+SOC single point with density of states (19 atoms, 63 k-points, 504-point k-mesh for the density of states): 5.0 min on 16 vCPUs (AMD EPYC).", "Together these used 7.6 vCPU-hours."]}}